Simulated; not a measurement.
{"formula": "GeSiSe3", "space_group": "P-31m", "property": "electric field gradients and quadrupole couplings", "method": {"name": "r²SCAN+rVV10", "program": "dft", "known_error": "In our tests on 74 crystals, 83 quadrupole couplings of various elements lay typically 10% from the measured ones, and within 25% four times in five, though small ones can be far off."}, "notes": ["The gradients are for atoms at rest. Vzz is the tensor's principal value of largest size. A coupling is the size of eQVzz/h, for the isotope's tabulated quadrupole moment Q (Stone, IAEA, INDC(NDS)-0833, 2021)."], "caution": "Some of these results are doubtful; see the notes after them.", "structure": {"cell": {"a": 6.365, "c": 6.653}, "sites": [["Ge", "2c", "1/3", "2/3", 0], ["Si", "2e", 0, 0, 0.1716], ["Se", "6k", 0.3441, 0, 0.2636]], "relaxed_in": "r²SCAN+rVV10", "starting_structure": "a calculated one from the Alexandria database"}, "values": {"sites": {"Ge": {"Vzz_1e21_V_per_m2": 0.85, "asymmetry": 0.0, "Vzz_axis": "along c", "isotope": "73Ge", "quadrupole_coupling_size_MHz": 4.02, "highest_NQR_line_MHz": 0.669}, "Si": {"Vzz_1e21_V_per_m2": -2.82, "asymmetry": 0.0}, "Se": {"Vzz_1e21_V_per_m2": 17.2, "asymmetry": 0.45}}}, "ground_state": {"method": "r²SCAN+rVV10", "program": "dft", "energy_above_hull_meV_per_atom": 86, "magnetic_order": "none"}, "notes_on_the_results": {"notes": ["By Löwdin's projections, Ge's p orbital along the axis of Vzz holds 0.67 electrons, and the two across it 0.69 each on average. These counts move charge from anions to cations, so they compare only between sites with like neighbours, and to about 0.03 electron. In our tests an imbalance of under 0.2 electron followed the gradient poorly.", "At Si and Se, a coarser mesh of k-points may change the gradient by up to a quarter, or by 0.04 × 10²¹ V/m² where it is small."]}, "run_times": {"this_property": ["r²SCAN+rVV10 single point with electric field gradients, 2 runs (10 atoms): 12 s (10×10×10 k-mesh) and 19 s (13×13×13 k-mesh) on 16 vCPUs (AMD EPYC).", "r²SCAN+rVV10 single point (10 atoms, 8×8×8 k-mesh): 18 s on 16 vCPUs (AMD EPYC).", "Together these used 13 vCPU-minutes."]}}